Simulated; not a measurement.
{"formula": "Tl2MnCrF6", "space_group": "I4/mmm", "property": "electric field gradients and quadrupole couplings", "method": {"name": "r²SCAN+U (U = 1.7 eV on Mn and 1 eV on Cr)", "program": "dft", "known_error": "In our tests on 74 crystals, none a known magnet or with a U, 83 quadrupole couplings lay typically 10% from the measured ones, but small ones can be far off, and in four salts with nearly degenerate d orbitals Fe's Mössbauer splittings were mostly 1.6 to 3 times too large."}, "notes": ["The gradients are for atoms at rest. Vzz is the tensor's principal value of largest size. A coupling is the size of eQVzz/h, for the isotope's tabulated quadrupole moment Q (Stone, IAEA, INDC(NDS)-0833, 2021). A site's number counts its element's sites in the structure's order.", "Spin–orbit coupling is left out, which can move the gradients at and beside Tl. In our tests it moved some heavy elements' by next to nothing, and Bi's in Bi₂Se₃ by over half.", "We haven't compared a gradient at Tl with measurement, so the known error doesn't cover it.", "The gradients are those of the magnetic state, whose order, uneven filling of the orbitals or slight distortion can give a site a gradient or an asymmetry that the structure's symmetry forbids. Where it makes a site's atoms differ, the largest is given. An NQR line leaves out the hyperfine field of that order, which would split it.", "The remaining notes are on the crystal's structure and ground state.", "In our tests on five chlorides and bromides, the gap in r²SCAN with a U was up to 1.5 eV too narrow. We have tested no fluoride, whose gap may be several eV too narrow.", "With spin–orbit coupling a gap in r²SCAN+U is usually too narrow, so it needn't be nearer the real one than the gap without.", "r²SCAN+U can choose the wrong magnetic order, or give one to a crystal that really has none."], "caution": "The crystal's structure or ground state is in some doubt; see the notes after the results.", "values": {"sites": {"Tl": {"Vzz_1e21_V_per_m2": 3.49, "asymmetry": 0.0}, "Mn": {"Vzz_1e21_V_per_m2": -3.26, "asymmetry": 0.0, "Vzz_axis": "along c (towards a neighbouring F)", "isotope": "55Mn", "quadrupole_coupling_size_MHz": 26.0, "highest_NQR_line_MHz": 7.81}, "Cr": {"Vzz_1e21_V_per_m2": -4.46, "asymmetry": 0.0, "isotope": "53Cr", "quadrupole_coupling_size_MHz": 16.2, "highest_NQR_line_MHz": 8.09}, "F1": {"Vzz_1e21_V_per_m2": 4.16, "asymmetry": 0.0}, "F2": {"Vzz_1e21_V_per_m2": 7.55, "asymmetry": 0.08}}}, "structure": {"cell": {"a": 5.837, "c": 9.017}, "sites": [["Tl", "4d", 0, 0.5, 0.25], ["Mn", "2a", 0, 0, 0], ["Cr", "2b", 0, 0, 0.5], ["F", "4e", 0, 0, 0.2301], ["F", "8h", 0.2587, 0.2587, 0]], "relaxed_in": "r²SCAN+U (U = 1.7 eV on Mn and 1 eV on Cr)", "starting_structure": "a calculated one from the Alexandria database"}, "ground_state": {"method": "r²SCAN+U", "program": "dft", "energy_above_hull_meV_per_atom": 25, "magnetic_order": "antiferromagnetic"}, "notes_on_the_results": {"notes": ["By Löwdin's projections, Mn's d orbitals hold 5.19 electrons, and dxy + dx²−y² − (dxz + dyz)/2 − dz² is −0.02, with z along the axis of Vzz. These counts move charge from anions to cations, so they compare only between sites with like neighbours, and to about 0.03 electron. A positive imbalance makes Vzz more positive, but uneven p orbitals, which aren't counted, often outweigh it.", "The remaining notes are on the crystal's structure and ground state.", "The electrons with a U may settle in several states, and this is the lowest that a search found in this cell."]}, "run_times": {"this_property": ["r²SCAN+U single point with electric field gradients (20 atoms, 128 k-points, spin-polarised): 34 s on 16 vCPUs (Intel Xeon).", "r²SCAN+U single point (20 atoms, 128 k-points, spin-polarised): 37 s on 16 vCPUs (Intel Xeon).", "Together these used 19 vCPU-minutes."]}}